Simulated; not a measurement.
{"formula": "NiB", "space_group": "Cmcm", "property": "dilute substitutional solute", "of": {"solute": "O", "on_the_site_of": "B"}, "method": {"name": "r²SCAN supercell, relaxed in a fixed cell and corrected for its strain", "program": "dft", "known_error": "In pure non-magnetic metals, plain r²SCAN missed 22 measured heats of solution by 0.13 eV on average and up to 0.5, 32 changes of volume by 0.6 Å³ and up to 3.8, with transition metals' the worst, and 18 bindings with a vacancy by 0.07 eV and up to 0.2, and all three heats at saturation were 0.3 to 0.7 eV too high; no compound was checked."}, "notes": ["One atom of O took the place of one of B in a supercell of 96 atoms that repeats every 9.4 Å, and the atoms were relaxed in the fixed cell."], "structure": {"cell": {"a": 2.917, "b": 7.308, "c": 2.964}, "sites": [["Ni", "4c", 0, 0.1467, 0.25], ["B", "4c", 0, 0.432, 0.25]], "relaxed_in": "r²SCAN", "starting_structure": "a measured one from the Crystallography Open Database"}, "values": {"replaces": "B", "heat_of_solution_from_its_element_eV": 0.46, "chemical_potential_of_the_replaced_atom_for_that_heat_from_its_element_eV": 0.0, "heat_of_solution_at_saturation_eV": 5.74, "change_of_volume_Å3_per_solute_atom": 5.1}, "ground_state": {"method": "r²SCAN", "program": "dft", "energy_above_hull_meV_per_atom": 2, "magnetic_order": "none"}, "notes_on_the_results": {"notes": ["Its heat of solution on B is 0.46 eV, counted from O₂ molecules. That is for the growth of the host that favours the solute most, with a chemical potential, counted from the element at 0 K, of 0.00 eV for B, in equilibrium with elemental B. At saturation the heat on B is 5.74 eV, with chemical potentials, counted from the elements at 0 K, of −5.27 eV for O and 0.00 eV for B, in equilibrium with elemental B and solid B₆O from the Materials Project. The higher the heat at saturation, the less dissolves there. The other elements' sites weren't calculated, and may be cheaper.", "Relaxing moves the nearest atoms: 2 B by 0.12 Å inwards; 1 Ni by 0.12 Å outwards. The O ends 0.37 Å off the site, and as nearest neighbours has 2 B at 1.47 Å and 7 Ni at 2.15 to 2.57 Å. By the cell's stress and the host's bulk modulus, each atom of O would swell the crystal by 5.1 Å³, or 64% of a mean atom's volume. For the fixed cell's strain, 0.02 eV has been taken off its energy there. For a large misfit, larger cells changed the heats by up to 0.2 eV in our three tests, and may change them by more. This state has no moments, and no run started with one on the solute.", "No site between the atoms was calculated. The cell was relaxed again after the O had been pushed 0.3 Å off its place, so that no symmetry could hold it. That gained no more than 0.02 eV. A lower form may still have been missed. Zero-point motion and the entropy of vibrations are left out."]}, "run_times": {"this_property": ["Choice of a supercell: 3 s on 16 vCPUs (AMD EPYC).", "r²SCAN single point (4 atoms, 4,608 k-points): 18 s on 16 vCPUs (AMD EPYC).", "r²SCAN single point, 4 runs: from 11 s (4 atoms, 4,608 k-points) to 2.5 min (96 atoms, 192 k-points) on 16 vCPUs (AMD EPYC), summing to 4.7 min.", "r²SCAN relaxation in a fixed cell, 3 runs (96 atoms, 3×3×3 k-mesh): from 73 s (5 steps) to 2.3 min (6 steps) on 16 vCPUs (AMD EPYC), summing to 4.8 min.", "Together these used 2.6 vCPU-hours.", "Its runs, timed or not, include those on the perfect crystal, but not any shared ones behind its elements' energies and its competing phases."]}}